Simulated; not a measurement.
{"material": "amorphous Pr₀.₇Ga₀.₃O₁.₅ on Ge", "family": "amorphous insulators on silicon, germanium and other cubic channels", "design": {"channel": "Ge", "host": "Pr", "guest": "Ga", "share": 0.3, "nitrogen": 0}, "what": "one cell of amorphous Pr₀.₇Ga₀.₃O₁.₅", "formula": "Ga12Pr28O60", "method": "Quenched from the melt with the learned potential PET-MAD, which also gave the vibrations, and relaxed with its cell in r²SCAN (our DFT code). The gap with vibrations is from one snapshot, so its difference from the gap at rest is noisy. A gap is at Γ. It passes over one filled level for every 20 anions, and up to as many empty ones that are spread over fewer than ten atoms. The optical permittivity is from r²SCAN in VASP.", "check_against_measurements": {"summary": "This method failed its check, against internal photoemission from one group on 12 channels and photoemission from seven groups on silicon. Between channels, a change in the insulator's conduction edge over the channel's valence edge was 0.68 eV off (root mean square), where 0.5 was allowed and predicting no change gives 0.70. A change of insulator was 0.69 eV off for electrons, against 0.64, and 0.87 for holes, against 0.92. Without silica, both were about twice as far off as predicting no change. Against internal photoemission, the conduction edges of insulators other than silica lay 0.5 eV too low on silicon, on average, and 0.5 eV too high on germanium. Barriers for holes were 0.7 eV too high on average, and Al₂O₃'s and HfO₂'s on silicon 0.9 to 2.3 eV too high. Nine of the alloy channels weren't compared, SiGe among them. The channel's gap, which the barrier for electrons subtracts, is unchecked, as are the density, the permittivity and the bonds.", "properties": {}}, "known_limit": "Where our DFT code holds a lanthanide's 4f shell in the core, it uses pslibrary's PAW files with an added f projector. That projector was set by agreement with VASP, so a repeat in VASP isn't wholly independent.", "caveats": ["The learned potential treated Pr as La. DFT has Pr with its 4f shell in the core, so the edges leave out any 4f levels.", "By our own rule, a cell is partly crystallised if its cations' strongest Bragg peak is over half a perfect crystal's. Glassy ones have 0.15 to 0.4 of it, and some lie between.", "The hybrid's gaps of these glasses can miss those of real films by about 2 eV either way. Silica's is 9.9 eV against a measured 8.9 (Afanas'ev and Stesmans, 2000)."], "quench_ps": 13.8, "partly_crystallised": false, "density_g_cm3": 5.986, "optical_permittivity_zz": 3.885, "gap_ev": {"r2scan": 3.484, "hse06": 4.455, "dielectric_dependent_pbe0": 5.253, "dielectric_dependent_pbe0_with_vibrations": 5.004}, "cations": {"Ga": {"anions_around": 4.167, "median_bond_angstrom": 1.859}, "Pr": {"anions_around": 6.679, "median_bond_angstrom": 2.458}}, "largest_force_left_ev_angstrom": 0.038, "structure_from_learned_potential": {"lattice_angstrom": [[11.779, 0.0, 0.0], [0.0, 11.779, 0.0], [0.0, 0.0, 11.779]], "sites_fractional": [["Ga", 0.0714, 0.3884, 0.708], ["Ga", 0.689, 0.5715, 0.9527], ["Ga", 0.8265, 0.0426, 0.2886], ["Pr", 0.5448, 0.3618, 0.8858], ["Pr", 0.4729, 0.3861, 0.198], ["O", 0.2436, 0.2775, 0.4646], ["O", 0.5087, 0.2593, 0.3499], ["Pr", 0.756, 0.8635, 0.573], ["O", 0.558, 0.7676, 0.2211], ["O", 0.7035, 0.3981, 0.6187], ["O", 0.0075, 0.3313, 0.5724], ["O", 0.5951, 0.2889, 0.0764], ["O", 0.6463, 0.7207, 0.4833], ["Ga", 0.6898, 0.5512, 0.2446], ["O", 0.4624, 0.2621, 0.7381], ["O", 0.7267, 0.721, 0.955], ["O", 0.4353, 0.0206, 0.2829], ["O", 0.1488, 0.2715, 0.1692], ["Pr", 0.0529, 0.83, 0.1092], ["O", 0.2051, 0.7322, 0.5831], ["Pr", 0.0421, 0.9195, 0.4029], ["O", 0.9435, 0.1731, 0.1004], ["Ga", 0.9628, 0.0645, 0.9912], ["O", 0.3722, 0.9917, 0.0466], ["Pr", 0.2694, 0.594, 0.0196], ["O", 0.0664, 0.5455, 0.7374], ["Pr", 0.964, 0.5049, 0.9198], ["Pr", 0.8285, 0.3399, 0.4522], ["O", 0.7996, 0.9871, 0.4316], ["O", 0.3983, 0.7538, 0.4004], ["O", 0.3879, 0.4171, 0.9904], ["O", 0.8823, 0.1029, 0.8617], ["O", 0.8625, 0.1946, 0.303], ["Pr", 0.2494, 0.2617, 0.9824], ["O", 0.5854, 0.559, 0.8358], ["Pr", 0.7917, 0.3038, 0.1097], ["Pr", 0.6321, 0.5827, 0.6324], ["Pr", 0.9844, 0.6339, 0.5749], ["O", 0.5724, 0.9389, 0.559], ["O", 0.1442, 0.4372, 0.9897], ["Pr", 0.8065, 0.25, 0.7407], ["O", 0.7603, 0.4164, 0.2713], ["O", 0.371, 0.227, 0.143], ["O", 0.6861, 0.0349, 0.2175], ["O", 0.1625, 0.5148, 0.4909], ["Pr", 0.9002, 0.8017, 0.8348], ["Pr", 0.5489, 0.79, 0.8486], ["Pr", 0.7373, 0.8442, 0.1285], ["O", 0.8091, 0.6884, 0.6892], ["O", 0.7868, 0.6674, 0.22], ["Pr", 0.3602, 0.8604, 0.1871], ["O", 0.9674, 0.3349, 0.8098], ["O", 0.6791, 0.1744, 0.5807], ["Ga", 0.1176, 0.3669, 0.4583], ["O", 0.1844, 0.8463, 0.2789], ["O", 0.6128, 0.5412, 0.0967], ["O", 0.4535, 0.4932, 0.5767], ["O", 0.6273, 0.9559, 0.9855], ["O", 0.2446, 0.1317, 0.8405], ["Pr", 0.2543, 0.942, 0.8963], ["Pr", 0.292, 0.1583, 0.3139], ["Pr", 0.5876, 0.069, 0.4115], ["O", 0.0205, 0.3579, 0.3324], ["O", 0.9743, 0.8448, 0.5891], ["O", 0.9808, 0.6941, 0.9804], ["O", 0.4251, 0.1202, 0.5473], ["Ga", 0.1227, 0.8559, 0.6485], ["Pr", 0.2254, 0.6551, 0.3586], ["Pr", 0.294, 0.5567, 0.6552], ["Pr", 0.5263, 0.095, 0.1], ["O", 0.9433, 0.4365, 0.1121], ["O", 0.4221, 0.9318, 0.7707], ["O", 0.0306, 0.7082, 0.3857], ["O", 0.9158, 0.9246, 0.2341], ["O", 0.8641, 0.932, 0.9936], ["O", 0.7656, 0.4347, 0.9374], ["O", 0.0975, 0.0966, 0.3253], ["O", 0.2239, 0.3652, 0.7134], ["O", 0.3722, 0.5932, 0.1875], ["Pr", 0.2629, 0.1748, 0.6495], ["Ga", 0.0187, 0.2057, 0.2465], ["Ga", 0.7432, 0.0219, 0.8963], ["Pr", 0.5149, 0.3146, 0.5447], ["O", 0.0991, 0.8423, 0.7992], ["O", 0.666, 0.1698, 0.8607], ["O", 0.8723, 0.5252, 0.4602], ["O", 0.4481, 0.7204, 0.0], ["O", 0.0982, 0.9976, 0.0148], ["O", 0.2273, 0.7845, 0.0445], ["Ga", 0.5043, 0.6527, 0.1263], ["Ga", 0.0963, 0.4151, 0.1433], ["O", 0.199, 0.9755, 0.5826], ["Ga", 0.5418, 0.7024, 0.3724], ["Pr", 0.9421, 0.564, 0.2813], ["Pr", 0.3869, 0.8592, 0.5775], ["Pr", 0.5493, 0.0766, 0.7141], ["O", 0.4493, 0.7059, 0.6897], ["O", 0.5609, 0.5509, 0.3292], ["O", 0.14, 0.5562, 0.1982], ["O", 0.7217, 0.9277, 0.769]]}, "structure_after_r2scan": {"lattice_angstrom": [[11.704, -0.05, -0.107], [-0.05, 11.627, 0.137], [-0.107, 0.137, 11.708]], "sites_fractional": [["Ga", 0.0989, 0.4005, 0.7378], ["Ga", 0.6619, 0.5497, 0.952], ["Ga", 0.8299, 0.0329, 0.2793], ["Pr", 0.4562, 0.3176, 0.8543], ["Pr", 0.4672, 0.3654, 0.167], ["O", 0.2799, 0.2976, 0.4594], ["O", 0.4888, 0.2419, 0.3232], ["Pr", 0.7566, 0.8528, 0.5638], ["O", 0.5608, 0.7588, 0.2102], ["O", 0.6963, 0.3992, 0.6129], ["O", 0.0879, 0.3036, 0.6109], ["O", 0.598, 0.2707, 0.0653], ["O", 0.6491, 0.7053, 0.477], ["Ga", 0.6819, 0.5361, 0.2532], ["O", 0.453, 0.2536, 0.667], ["O", 0.6988, 0.7044, 0.9424], ["O", 0.4335, 0.006, 0.2513], ["O", 0.1674, 0.2863, 0.2082], ["Pr", 0.0614, 0.8553, 0.0788], ["O", 0.2053, 0.7528, 0.5906], ["Pr", 0.0291, 0.9051, 0.3948], ["O", 0.9764, 0.1924, 0.1162], ["Ga", 0.9604, 0.0921, 0.9979], ["O", 0.4156, 0.9307, 0.0024], ["Pr", 0.2641, 0.5888, 0.0158], ["O", 0.0927, 0.562, 0.7576], ["Pr", 0.9621, 0.5235, 0.9436], ["Pr", 0.8218, 0.3196, 0.4666], ["O", 0.8269, 0.9659, 0.4219], ["O", 0.3986, 0.7585, 0.3971], ["O", 0.3618, 0.407, 0.0011], ["O", 0.8402, 0.169, 0.9234], ["O", 0.8637, 0.1853, 0.3041], ["Pr", 0.2102, 0.2446, 0.0046], ["O", 0.5961, 0.4736, 0.8295], ["Pr", 0.7964, 0.2958, 0.1211], ["Pr", 0.6221, 0.5851, 0.6441], ["Pr", 0.9917, 0.6321, 0.5905], ["O", 0.581, 0.9345, 0.5389], ["O", 0.1283, 0.4337, 0.0047], ["Pr", 0.7624, 0.3315, 0.7958], ["O", 0.7535, 0.4019, 0.2919], ["O", 0.361, 0.193, 0.1177], ["O", 0.6896, 0.022, 0.2079], ["O", 0.1692, 0.5229, 0.5066], ["Pr", 0.8859, 0.8141, 0.8297], ["Pr", 0.5291, 0.818, 0.8724], ["Pr", 0.755, 0.8251, 0.1135], ["O", 0.8102, 0.6876, 0.6901], ["O", 0.7809, 0.6536, 0.2287], ["Pr", 0.3576, 0.842, 0.1778], ["O", 0.9581, 0.3723, 0.8038], ["O", 0.6563, 0.192, 0.5098], ["Ga", 0.1404, 0.37, 0.4739], ["O", 0.1759, 0.8426, 0.2621], ["O", 0.6062, 0.5224, 0.1036], ["O", 0.4514, 0.5144, 0.5663], ["O", 0.6515, 0.9525, 0.9771], ["O", 0.3066, 0.1628, 0.8526], ["Pr", 0.2625, 0.9644, 0.8724], ["Pr", 0.3016, 0.1481, 0.3178], ["Pr", 0.5798, 0.0593, 0.3815], ["O", 0.0214, 0.3473, 0.3664], ["O", 0.975, 0.8491, 0.596], ["O", 0.9426, 0.7155, 0.0033], ["O", 0.3921, 0.0756, 0.5018], ["Ga", 0.1165, 0.8615, 0.6681], ["Pr", 0.2227, 0.657, 0.3604], ["Pr", 0.3023, 0.5772, 0.6651], ["Pr", 0.5269, 0.0772, 0.0825], ["O", 0.9404, 0.4376, 0.1351], ["O", 0.4364, 0.9564, 0.7526], ["O", 0.028, 0.7034, 0.4003], ["O", 0.9199, 0.9181, 0.2175], ["O", 0.8862, 0.9512, 0.9802], ["O", 0.7821, 0.4436, 0.9601], ["O", 0.1037, 0.0911, 0.3502], ["O", 0.2591, 0.3901, 0.7593], ["O", 0.3596, 0.6139, 0.1887], ["Pr", 0.2668, 0.1847, 0.6396], ["Ga", 0.0284, 0.209, 0.2755], ["Ga", 0.7369, 0.0498, 0.8854], ["Pr", 0.5037, 0.3409, 0.496], ["O", 0.0835, 0.8495, 0.8202], ["O", 0.6303, 0.173, 0.8376], ["O", 0.8907, 0.5046, 0.4879], ["O", 0.4518, 0.6651, 0.9773], ["O", 0.1131, 0.0497, 0.988], ["O", 0.2302, 0.7878, 0.0194], ["Ga", 0.5015, 0.6399, 0.1241], ["Ga", 0.0953, 0.4178, 0.1616], ["O", 0.2122, 0.9866, 0.6595], ["Ga", 0.5361, 0.692, 0.37], ["Pr", 0.937, 0.5557, 0.304], ["Pr", 0.384, 0.8757, 0.5751], ["Pr", 0.5672, 0.0872, 0.6685], ["O", 0.4591, 0.7128, 0.7066], ["O", 0.5459, 0.5355, 0.3273], ["O", 0.1302, 0.562, 0.2108], ["O", 0.7437, 0.9591, 0.7527]]}, "run_times": ["r²SCAN and HSE06 on the channel's crystal in our DFT code (8 atoms): 44 s on 16 vCPUs (Intel Xeon).", "melt, quench and vibrations of the glass with PET-MAD, 6 runs (100 atoms): 1,234 to 2,004 s each on 4 vCPUs (AMD EPYC, Intel Xeon).", "r²SCAN relaxation of the glass in our DFT code, 6 runs (100 atoms): 270 to 1,003 s each on 16 vCPUs (AMD EPYC, Intel Xeon).", "levels of the glass in our DFT code, once with HSE06 and twice with dielectric-dependent PBE0, 6 runs (100 atoms): 258 to 734 s each on 16 vCPUs (AMD EPYC, Intel Xeon).", "melt and quench of the insulator on the channel with PET-MAD, 10 runs (229 atoms): 833 to 2,059 s each on 16 vCPUs (AMD EPYC, Intel Xeon).", "r²SCAN relaxation of the stack in our DFT code, 10 runs (229 atoms): 389 to 681 s each on 16 vCPUs (AMD EPYC, Intel Xeon)."]}